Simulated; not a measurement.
{"formula": "Zr5Au3S", "space_group": "P6_3/mcm", "property": "Mössbauer parameters", "of": {"nucleus": "197Au"}, "method": {"name": "r²SCAN", "program": "dft", "known_error": "Those of linear gold(I) were 11 to 38% too small, and those of square-planar gold(III) up to 1.9 mm/s off, most of all where the measured one is near zero. These runs use the DFT code's usual PAW data, as the ground state did."}, "notes": ["The hyperfine field rests on the calculated magnetic order, leaves out its orbital and dipolar parts, which can be as large, and isn't given as a value. It has hardly been tested at this nucleus, and may be several times off.", "Spin–orbit coupling is left out, which can move the gradients at and beside Au. In our tests it moved some heavy elements' by next to nothing, and Bi's in Bi₂Se₃ by over half.", "The gradients are those of the magnetic state, whose order, uneven filling of the orbitals or slight distortion can give a site a gradient or an asymmetry that the structure's symmetry forbids.", "The line was fitted to shifts from −1.47 to +2.45 mm/s, so one outside that range may be further off."], "caution": "The crystal's structure or ground state is in some doubt; see the notes after the results.", "values": {"sites": {"Au": {"isomer_shift_mm_per_s": null, "quadrupole_splitting_mm_per_s": 2.38, "Vzz_1e21_V_per_m2": 21.7, "asymmetry": 0.44, "Vzz_axis": "along c", "contact_hyperfine_field_T": null}}}, "structure": {"cell": {"a": 8.511, "c": 5.611}, "sites": [["Zr", "4d", "1/3", "2/3", 0], ["Zr", "6g", 0.2521, 0, 0.25], ["Au", "6g", 0.5971, 0, 0.25], ["S", "2b", 0, 0, 0]], "relaxed_in": "r²SCAN", "starting_structure": "a guess, made by putting other elements into another crystal's structure, and relaxing or resizing it with learned potentials"}, "ground_state": {"method": "r²SCAN", "program": "dft", "energy_above_hull_meV_per_atom": 0, "magnetic_order": "ferromagnetic", "kind_of_order_is_decided_in_this_method": false}, "notes_on_the_results": {"notes": ["The parameters are for atoms at rest. Velocities are for the γ ray of 77.3 keV. The splitting has the sign of eQVzz, for the ground level's tabulated quadrupole moment Q of +547 mb (Stone, IAEA, INDC(NDS)-0833, 2021).", "At Au the isomer shift comes out as +5.52 mm/s.", "At Au the calculation gives a contact hyperfine field of −15.4 T, counted as positive along the crystal's net spin moment.", "By Löwdin's projections in the DFT code, Au's d orbitals hold 9.50 electrons, and dxy + dx²−y² − (dxz + dyz)/2 − dz² is −0.03, with z along the axis of Vzz. These counts move charge from anions to cations, so they compare only between sites with like neighbours, and to about 0.03 electron. A positive imbalance makes Vzz more positive, but uneven p orbitals, which aren't counted, often outweigh it.", "The isomer shift is against a source in Pt, from the density at the nucleus by a straight line that is fitted to the measured shifts of 12 sites. It misses those by nearly a fifth of their range, so the shift isn't given as a value.", "The remaining notes are on the crystal's structure and ground state.", "The magnetic order is undecided, since the lowest states are too close to rank with confidence. DFT often gives a metal weak moments that the real one lacks, so this one's may not be real."]}, "run_times": {"this_property": ["r²SCAN single point with electric field gradients (18 atoms, 768 k-points, spin-polarised): 10 min on 4 vCPUs (Intel Xeon).", "r²SCAN single point with electric field gradients on a coarser k-mesh as a check (18 atoms, 324 k-points, spin-polarised): 2.3 min on 4 vCPUs (Intel Xeon).", "r²SCAN single point (18 atoms, 324 k-points, spin-polarised): 35 s on 16 vCPUs (AMD EPYC).", "Together these used 60 vCPU-minutes."]}}